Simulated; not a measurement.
{"formula": "KBa2Zn3F12", "space_group": "R-3m", "property": "relaxed structure and formation energy", "method": {"name": "r²SCAN", "program": "dft", "known_error": "On oxides and halides in our tests, it missed measured formation enthalpies by 0.07 eV per atom and volumes by 1% on average. Its competing phases and elements may have used any of our builds. Put on one zero, their energies agreed within 0.13 meV per atom in nine of ten, but about one magnetic run in fifty ended in another state."}, "notes": ["A learned potential took the relaxation's first steps, and DFT finished it. No distortion of lower symmetry was looked for, except any that an order of spins or orbitals brings, so the crystal may be unstable against one.", "The hull is built from a list of measured and predicted phases of these elements, in the same method. Most of those were relaxed by a learned potential and then loosely by DFT, which in a few left the potential's cell as it was.", "The states at the Fermi level are averaged over about 0.1 eV.", "A label such as F1 counts that element's sites, in the structure's order.", "The formation energy is relative to bcc K, bcc Ba, hcp Zn and F₂ molecules.", "Our list of phases has no other structure of this formula, so none was compared.", "Without a U, r²SCAN can turn an insulating oxide or halide with moments into a metal.", "r²SCAN can give a metal moments that are too large, or that the real one lacks, and can choose the wrong order."], "caution": "Some of these results are doubtful; see the notes after them.", "structure": {"cell": {"a": 7.338, "c": 16.892}, "sites": [["K", "3a", 0, 0, 0], ["Ba", "6c", 0, 0, 0.3873], ["Zn", "9d", 0.5, 0, 0.5], ["F", "18h", 0.1349, 0.8651, 0.7212], ["F", "18h", 0.138, 0.862, 0.1423]], "relaxed_in": "r²SCAN", "before_relaxation": {"source": "a calculated one from the Alexandria database", "space_group": "R-3m", "cell": {"a": 7.484, "c": 17.235}, "sites": [["K", "3a", 0, 0, 0], ["Ba", "6c", 0, 0, 0.3856], ["Zn", "9d", 0.5, 0, 0.5], ["F", "18h", 0.1353, 0.8647, 0.7212], ["F", "18h", 0.1391, 0.8609, 0.1418]]}}, "values": {"formation_energy_eV_per_atom": -3.008, "energy_above_hull_meV_per_atom": 72, "cohesive_energy_eV_per_atom": 4.11, "band_gap_eV": 0.0, "states_at_fermi_level_per_eV_per_atom": 0.53, "unenhanced_sommerfeld_coefficient_mJ_per_K2_per_mol_of_atoms": 1.26, "density_g_per_cm3": 4.67, "volume_Å3_per_atom": 14.59, "magnetic_order": "ferromagnetic", "kind_of_order_is_decided_in_this_method": false, "net_moment_μB_per_formula_unit": 1.0, "dimensions_of_bonding": 3, "is_polar": false, "nearest_neighbours_Å": {"Zn–F": 1.94, "Ba–F": 2.51, "K–F": 2.68}, "neighbours": {"K": "12 F (6 at 2.68 and 6 at 2.98 Å) [distorted KF₁₂ icosahedron]", "Ba": "6 F (3 at 2.51 and 3 at 2.90 Å) [distorted BaF₆ trigonal prism; 3 more F at 3.39 Å]", "Zn": "6 F (2 at 1.94 and 4 at 2.00 Å) [ZnF₆ octahedron, angles 81 to 99°]", "F1": "1 Zn at 1.94 Å, 1 Ba at 2.51 Å and 1 K at 2.68 Å", "F2": "2 Zn at 2.00 Å (133° apart), 1 Ba at 2.90 Å and 1 K at 2.98 Å"}, "shortest_distances_of_other_pairs_Å": {"K–Zn": 3.52, "Zn–Zn": 3.67, "Ba–Ba": 3.81}, "lowest_mixture_of_other_formulas": [{"formula": "Ba2Zn2F9", "space_group": "Pnma", "share_of_atoms": 0.722, "formation_energy_eV_per_atom": -3.174, "structure_is_by_analogy": true}, {"formula": "KZnF3", "space_group": "Pm-3m", "share_of_atoms": 0.278, "formation_energy_eV_per_atom": -2.836, "structure_is_from": "the Materials Project"}], "energy_above_that_mixture_meV_per_atom": 72}, "notes_on_the_results": {"notes": ["Through its 6 F, Ba shares corners with 9 Zn. Through its 6 F, Zn shares corners with 6 Ba and 4 Zn (Zn–F–Zn 133°). That count leaves out K.", "The magnetic order is undecided, since a rougher run with opposed spins, which are slight within the atomic spheres, ended near or below parallel spins and wasn't followed up.", "Its Fermi level lies about 0.1 eV below a gap of about 5.8 eV, with 1 hole between them for every 18 atoms."]}, "run_times": {"relaxation_and_ground_state": ["The learned potential PET-MAD, first guess at the structure, which DFT may not use (18 atoms): 16 s on 4 vCPUs (AMD EPYC).", "r²SCAN single point, 5 runs (18 atoms): from 9 s (5×5×5 k-mesh, light settings) to 24 s (50 k-points, spin-polarised) on 4 vCPUs (Intel Xeon), summing to 85 s.", "r²SCAN single point, 7 runs: from 15 s (18 atoms, 7×7×7 k-mesh) to 56 s (36 atoms, 64 k-points, spin-polarised, light settings) on 16 vCPUs (Intel Xeon), summing to 3.3 min.", "r²SCAN relaxation, 2 runs (18 atoms): 20 s (175 k-points, spin-polarised, 5 steps) and 90 s (7×7×7 k-mesh, 7 steps) on 16 vCPUs (Intel Xeon).", "r²SCAN single point with band energies, 2 runs (18 atoms, 7×7×7 k-mesh, spin-polarised): 21 s (bands at 13 k-points) and 29 s (bands at 111 k-points) on 16 vCPUs (Intel Xeon).", "Together these used 1.7 vCPU-hours."]}}